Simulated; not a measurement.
{"material": "amorphous SiO₂/largely crystalline HfO₂ with an oxide layer of 75% Sn and 25% Sc", "family": "dipole layers between amorphous silica and largely crystalline hafnia", "design": {"dopant": "Sc", "codopant": "Sn", "share": 75}, "added_cations_1e14_per_cm2": {"Sc": 1.81, "Sn": 5.44}, "method": "Learned potentials made this structure. NEP89 quenched the two films, and PET-MAD relaxed them, and then, with every mass set to 25 u, melted the middle of the stack at 5000 K, held it at 3200 K for 4.5 ps, cooled it to 1400 K in 9 ps and then to 100 K, and relaxed it. r²SCAN at 500 eV (PAW, Γ point, dipole correction) then relaxed it for up to 12 steps, towards 0.12 eV/Å. Atoms tagged 0 stayed where the potentials put them, and those tagged 2 moved as one body. The undoped stacks' and crystalline oxides' values were calculated beforehand in the DFT code, with the same PAW files. A threshold shift is the vacuum step of a blank, which is the same stack with a layer of HfO₂, less this stack's.", "check_against_measurements": "This method missed its check: for six elements, differences between mean shifts were 0.32 V off, where 0.25 was allowed and predicting no change gives 0.44. That supports a large change's direction, and not its size. The other quantities are unchecked. Measured with Sc alone, in other stacks: −0.05 V for a whole film of its oxide, with fixed charge taken out (Adachi et al., ECS Transactions 11(4), 157, 2007). No measured shift was compared for Sn.", "limits": "There is no silicon channel, gate metal or fixed charge, and the layer was put at the interface by hand. The potentials have no explicit long-range electrostatics. PET-MAD's energies favour large dipoles more than r²SCAN's do, so it probably exaggerates differences between layers. The slab's free faces can set its gap. The melt's height is fixed by an assumed volume for each oxide, which the added thickness mostly repeats.", "note": "This is one small glass. Its step scatters from glass to glass by 0.6 to 1.2 V, depending on the layer, so only the mean of many is a prediction. A state's shares are as the DFT code divides it among the atoms, and another division would give other shares.", "zero_of_the_shifts": "The blank only adds HfO₂ to HfO₂, which should shift nothing, yet its vacuum step lies 0.26 ± 0.05 V from that of the stack with no layer, for an unknown cause. So the zero of these shifts is unsure by about that much, and those from the blank were mostly more negative than the measured ones. This layer's mean shift is negative from the blank and positive from the stack with no layer, so the calculation doesn't show which way it moves a threshold.", "threshold_shift_of_all_cells_V": {"mean": -0.063, "standard_error": 0.071, "cells": 120, "mean_from_the_stack_with_no_layer": 0.221}, "r2SCAN": {"vacuum_step_hafnia_less_silica_eV": 0.055, "slab_gap_eV": 2.776, "highest_filled_state_shares": {"O": 0.95, "Si": 0.0, "Hf": 0.04, "Sn": 0.0, "Sc": 0.0}, "lowest_empty_state_shares": {"O": 0.6, "Si": 0.03, "Hf": 0.05, "Sn": 0.3, "Sc": 0.02}, "threshold_shift_V": -1.75, "largest_force_left_eV_per_angstrom": 0.102, "dopants": {"Sc": {"effective_coordination_number": 4.09, "oxygen_bond_angstrom": 2.006, "share_of_its_oxygens_on_Si": 0.0, "share_of_its_oxygens_on_Hf": 0.56}, "Sn": {"effective_coordination_number": 4.65, "oxygen_bond_angstrom": 2.003, "share_of_its_oxygens_on_Si": 0.13, "share_of_its_oxygens_on_Hf": 0.7}}, "Si_O_Si_bridges": 46, "oxygens_on_one_Si": 4, "O_O_bonds": 0}, "structure_from_the_learned_potentials": {"cell_angstrom": [10.5, 10.5, 29.0], "elements": "O O O O O Si Si O O O O O O O Si O O Si O O O Si Si Si Si O O Si O O O Si O Si O O O O O O O Si O O O Si O Si O O Si Si O O Si O Si O O Si Si O O O Si O Si O O Si O Si O O O O Hf Hf O Hf Hf O O O O O O O O Hf O O Hf Hf O Hf O Hf Hf O O O Hf O Hf Hf O Hf O Hf O O O O Hf O Hf Hf O Hf O Hf O Hf O O O O O O O O O O O O O O O Hf Hf Hf O O O O O O Sn O Sc O O O O O O Sc Sn Sn O Sn O O Sn Sn O", "tags": "00010000110000011110000101110100111110010010011010111110110100111001111021121221221111122221212221111121122211212212122211121112221211222121211211111111111111111111111", "positions_angstrom": [[8.595, 2.858, 5.091], [7.49, 2.323, 7.402], [4.572, 2.184, 7.686], [3.536, 6.798, 12.143], [8.938, 7.068, 8.343], [7.246, 3.088, 5.992], [4.482, 1.883, 6.097], [7.182, 4.684, 6.275], [7.341, 3.48, 11.809], [4.637, 0.272, 9.469], [0.291, 10.341, 7.756], [3.583, 8.041, 5.639], [9.866, 8.601, 6.05], [5.073, 6.066, 6.204], [10.054, 2.414, 5.694], [9.874, 4.43, 11.644], [2.024, 4.788, 11.965], [4.664, 1.889, 9.237], [4.761, 4.307, 11.899], [5.875, 2.416, 5.412], [7.478, 7.368, 6.241], [3.532, 6.531, 6.243], [8.811, 2.454, 8.324], [3.073, 8.339, 11.702], [6.568, 6.095, 6.778], [8.743, 3.623, 9.416], [3.346, 2.482, 9.974], [5.779, 3.042, 11.537], [2.935, 6.519, 7.764], [3.51, 5.265, 9.826], [10.207, 0.818, 5.356], [3.209, 9.513, 6.227], [6.833, 7.061, 12.761], [10.446, 9.084, 11.567], [2.078, 0.229, 9.95], [0.954, 2.638, 10.719], [8.973, 1.124, 9.241], [2.65, 5.409, 5.43], [6.499, 6.269, 8.399], [5.862, 2.706, 9.931], [4.184, 0.282, 5.852], [2.167, 3.931, 5.971], [0.983, 5.19, 9.613], [8.343, 9.506, 7.868], [10.048, 2.59, 7.304], [7.68, 6.802, 9.382], [5.289, 1.646, 12.213], [9.527, 10.202, 8.766], [7.941, 5.723, 10.534], [0.786, 3.398, 5.267], [3.546, 5.283, 11.437], [2.221, 1.636, 10.772], [10.096, 9.319, 10.0], [3.388, 8.438, 10.127], [0.819, 4.243, 10.945], [2.064, 4.099, 7.605], [3.312, 9.829, 9.321], [10.248, 0.005, 12.351], [1.741, 9.798, 5.632], [8.438, 4.246, 10.875], [8.673, 8.107, 7.074], [3.147, 9.31, 7.829], [1.436, 8.448, 11.911], [4.433, 2.862, 16.01], [7.639, 8.174, 11.908], [3.262, 2.797, 5.566], [2.335, 5.307, 8.676], [7.278, 8.082, 10.307], [3.934, 9.542, 12.372], [4.113, 0.643, 12.82], [9.288, 8.048, 12.098], [0.245, 10.005, 6.166], [3.953, 2.733, 23.842], [0.281, 2.732, 20.329], [9.226, 4.046, 18.69], [1.511, 2.733, 23.903], [5.931, 1.213, 19.115], [2.661, 4.482, 23.477], [9.161, 7.982, 21.888], [5.839, 4.121, 16.803], [0.072, 6.231, 22.378], [9.202, 9.737, 23.838], [10.486, 6.245, 20.099], [6.934, 6.126, 16.99], [2.678, 5.778, 19.969], [5.103, 7.782, 15.647], [2.753, 9.566, 20.057], [9.201, 2.736, 23.841], [6.76, 2.734, 23.895], [2.66, 0.982, 23.476], [6.441, 0.984, 22.077], [1.497, 4.054, 14.688], [7.907, 4.484, 23.47], [8.041, 5.645, 18.688], [1.511, 9.73, 23.901], [0.074, 2.734, 22.372], [9.163, 0.99, 21.885], [7.741, 0.706, 16.51], [2.499, 1.031, 19.857], [8.092, 9.438, 17.74], [9.541, 1.529, 16.923], [2.765, 3.145, 19.813], [2.66, 7.981, 23.478], [7.624, 8.119, 15.442], [4.393, 4.512, 19.702], [5.322, 6.234, 22.368], [6.436, 4.484, 22.078], [7.907, 7.983, 23.47], [4.601, 7.994, 18.139], [4.036, 0.848, 16.286], [3.913, 0.984, 21.891], [4.104, 4.736, 17.652], [6.76, 6.235, 23.894], [3.954, 9.736, 23.848], [8.063, 9.368, 19.835], [3.912, 7.988, 21.891], [1.137, 4.494, 19.61], [7.91, 0.984, 23.468], [1.189, 0.983, 22.087], [0.076, 9.732, 22.372], [5.093, 6.342, 20.305], [2.552, 3.826, 16.302], [0.315, 8.962, 17.156], [5.323, 2.734, 22.369], [1.268, 4.241, 17.711], [9.501, 6.785, 17.594], [8.047, 0.97, 19.293], [1.187, 4.485, 22.091], [1.513, 6.232, 23.909], [3.956, 6.234, 23.845], [10.1, 9.34, 19.993], [6.761, 9.735, 23.896], [6.408, 4.499, 18.804], [6.061, 9.926, 20.079], [9.158, 4.49, 21.886], [3.909, 4.488, 21.888], [9.202, 6.233, 23.85], [4.002, 1.048, 18.466], [1.189, 7.978, 22.089], [6.452, 8.206, 17.338], [5.322, 9.735, 22.372], [3.524, 7.667, 19.837], [5.85, 10.305, 16.95], [6.438, 7.985, 22.079], [2.745, 9.714, 16.279], [0.931, 0.921, 18.616], [7.58, 1.228, 14.615], [7.424, 7.562, 19.233], [9.653, 2.096, 18.833], [7.294, 9.671, 12.44], [0.803, 0.36, 16.642], [6.077, 4.8, 14.889], [4.339, 0.586, 14.372], [2.131, 7.48, 18.264], [10.402, 6.868, 14.585], [6.696, 2.251, 17.346], [2.177, 1.778, 16.279], [1.427, 5.815, 14.059], [3.245, 7.812, 16.568], [6.435, 6.67, 14.647], [5.352, 2.68, 20.262], [9.585, 7.995, 15.913], [9.578, 9.979, 15.206], [2.68, 6.215, 15.556], [0.274, 7.83, 18.842], [8.662, 0.057, 13.527], [2.718, 1.326, 12.276]]}, "structure_after_r2SCAN": {"cell_angstrom": [10.5, 10.5, 29.0], "elements": "O O O O O Si Si O O O O O O O Si O O Si O O O Si Si Si Si O O Si O O O Si O Si O O O O O O O Si O O O Si O Si O O Si Si O O Si O Si O O Si Si O O O Si O Si O O Si O Si O O O O Hf Hf O Hf Hf O O O O O O O O Hf O O Hf Hf O Hf O Hf Hf O O O Hf O Hf Hf O Hf O Hf O O O O Hf O Hf Hf O Hf O Hf O Hf O O O O O O O O O O O O O O O Hf Hf Hf O O O O O O Sn O Sc O O O O O O Sc Sn Sn O Sn O O Sn Sn O", "tags": "00010000110000011110000101110100111110010010011010111110110100111001111021121221221111122221212221111121122211212212122211121112221211222121211211111111111111111111111", "positions_angstrom": [[8.595, 2.858, 5.091], [7.49, 2.323, 7.402], [4.572, 2.184, 7.686], [3.586, 6.778, 12.126], [8.938, 7.068, 8.343], [7.246, 3.088, 5.992], [4.482, 1.883, 6.097], [7.182, 4.684, 6.275], [7.371, 3.454, 11.806], [4.694, 0.262, 9.438], [0.291, 10.341, 7.756], [3.583, 8.041, 5.639], [9.866, 8.601, 6.05], [5.073, 6.066, 6.204], [10.054, 2.414, 5.694], [9.897, 4.406, 11.64], [2.064, 4.772, 11.958], [4.695, 1.88, 9.236], [4.792, 4.284, 11.876], [5.875, 2.416, 5.412], [7.478, 7.368, 6.241], [3.532, 6.531, 6.243], [8.811, 2.454, 8.324], [3.138, 8.326, 11.693], [6.568, 6.095, 6.778], [8.762, 3.624, 9.408], [3.383, 2.461, 9.986], [5.812, 3.018, 11.534], [2.935, 6.519, 7.764], [3.519, 5.251, 9.813], [10.207, 0.818, 5.356], [3.209, 9.513, 6.227], [6.959, 7.013, 12.831], [10.498, 9.032, 11.54], [2.135, 0.208, 9.967], [0.993, 2.625, 10.727], [8.971, 1.123, 9.235], [2.65, 5.409, 5.43], [6.499, 6.269, 8.399], [5.897, 2.697, 9.922], [4.184, 0.282, 5.852], [2.167, 3.931, 5.971], [0.994, 5.185, 9.622], [8.343, 9.506, 7.868], [10.048, 2.59, 7.304], [7.684, 6.792, 9.393], [5.315, 1.619, 12.194], [9.527, 10.202, 8.766], [7.952, 5.697, 10.524], [0.786, 3.398, 5.267], [3.578, 5.262, 11.426], [2.258, 1.619, 10.789], [10.113, 9.319, 9.986], [3.51, 8.438, 10.131], [0.85, 4.231, 10.958], [2.064, 4.099, 7.605], [3.367, 9.821, 9.322], [10.315, -0.071, 12.358], [1.741, 9.798, 5.632], [8.462, 4.23, 10.878], [8.673, 8.107, 7.074], [3.147, 9.31, 7.829], [1.498, 8.406, 11.838], [4.578, 2.929, 16.064], [7.731, 8.116, 11.94], [3.262, 2.797, 5.566], [2.335, 5.307, 8.676], [7.296, 8.052, 10.348], [3.952, 9.53, 12.415], [4.14, 0.639, 12.853], [9.379, 7.944, 12.029], [0.245, 10.005, 6.166], [4.099, 2.848, 23.901], [0.411, 2.847, 20.385], [9.351, 4.119, 18.719], [1.658, 2.847, 23.962], [6.104, 1.331, 19.206], [2.807, 4.597, 23.536], [9.307, 8.096, 21.947], [5.972, 4.196, 16.856], [0.219, 6.346, 22.437], [9.348, 9.852, 23.898], [10.615, 6.338, 20.148], [7.097, 6.203, 17.0], [2.823, 5.892, 20.03], [5.264, 7.859, 15.693], [2.89, 9.661, 20.105], [9.347, 2.851, 23.9], [6.906, 2.849, 23.955], [2.806, 1.096, 23.535], [6.587, 1.099, 22.137], [1.662, 4.152, 14.742], [8.053, 4.598, 23.529], [8.2, 5.735, 18.725], [1.658, 9.845, 23.96], [0.22, 2.848, 22.432], [9.31, 1.105, 21.944], [7.888, 0.797, 16.565], [2.678, 1.129, 19.932], [8.243, 9.539, 17.775], [9.687, 1.596, 16.989], [2.916, 3.25, 19.867], [2.806, 8.095, 23.538], [7.794, 8.21, 15.47], [4.543, 4.621, 19.762], [5.468, 6.349, 22.427], [6.583, 4.599, 22.138], [8.054, 8.098, 23.53], [4.768, 8.097, 18.19], [4.192, 0.927, 16.344], [4.059, 1.099, 21.95], [4.236, 4.816, 17.694], [6.907, 6.349, 23.953], [4.1, 9.851, 23.907], [8.217, 9.449, 19.901], [4.058, 8.103, 21.95], [1.293, 4.596, 19.676], [8.056, 1.099, 23.527], [1.335, 1.098, 22.146], [0.222, 9.846, 22.431], [5.25, 6.452, 20.356], [2.685, 3.881, 16.375], [0.464, 9.049, 17.233], [5.469, 2.848, 22.428], [1.401, 4.323, 17.774], [9.66, 6.867, 17.643], [8.207, 1.052, 19.349], [1.333, 4.599, 22.15], [1.66, 6.346, 23.968], [4.102, 6.349, 23.904], [10.242, 9.436, 20.034], [6.907, 9.849, 23.955], [6.549, 4.609, 18.837], [6.214, 10.024, 20.14], [9.304, 4.604, 21.945], [4.056, 4.602, 21.948], [9.348, 6.348, 23.909], [4.183, 1.136, 18.531], [1.335, 8.093, 22.149], [6.606, 8.314, 17.381], [5.468, 9.849, 22.432], [3.686, 7.766, 19.894], [6.005, 10.38, 16.949], [6.584, 8.1, 22.138], [2.896, 9.804, 16.36], [1.092, 1.026, 18.697], [7.741, 1.253, 14.642], [7.578, 7.658, 19.254], [9.819, 2.186, 18.887], [7.43, 9.609, 12.505], [0.96, 0.44, 16.72], [6.216, 4.851, 14.936], [4.389, 0.632, 14.399], [2.297, 7.569, 18.31], [10.556, 6.99, 14.619], [6.836, 2.329, 17.404], [2.323, 1.86, 16.362], [1.579, 5.916, 14.121], [3.41, 7.91, 16.628], [6.613, 6.717, 14.754], [5.503, 2.797, 20.32], [9.751, 8.078, 15.988], [9.774, 10.034, 15.246], [2.838, 6.367, 15.566], [0.439, 7.919, 18.906], [8.779, 0.013, 13.593], [2.746, 1.318, 12.297]]}, "run_times": ["melt and quench of 2 cells with the learned potential PET-MAD, 64 runs (167 atoms): 2,119 to 5,516 s each on 4 vCPUs (AMD EPYC, Intel Xeon).", "r²SCAN relaxation, 127 runs (167 atoms): 116 to 1,240 s each on 16 vCPUs (AMD EPYC, Intel Xeon).", "HSE06 single point, 4 runs (167 atoms): 439 to 842 s each on 16 vCPUs (AMD EPYC, Intel Xeon)."]}